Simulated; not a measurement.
{"material": "amorphous SiO₂/largely crystalline HfO₂ with an oxide layer of 50% Ca and 50% Po", "family": "dipole layers between amorphous silica and largely crystalline hafnia", "design": {"dopant": "Ca", "codopant": "Po", "share": 50}, "added_cations_1e14_per_cm2": {"Ca": 3.63, "Po": 3.63}, "method": "Learned potentials made this structure. NEP89 quenched the two films, and PET-MAD relaxed them, and then, with every mass set to 25 u, melted the middle of the stack at 5000 K, held it at 3200 K for 4.5 ps, cooled it to 1400 K in 9 ps and then to 100 K, and relaxed it. r²SCAN at 500 eV (PAW, Γ point, dipole correction) then relaxed it for up to 12 steps, towards 0.12 eV/Å. Atoms tagged 0 stayed where the potentials put them, and those tagged 2 moved as one body. The undoped stacks' and crystalline oxides' values were calculated beforehand in the DFT code, with the same PAW files. A threshold shift is the vacuum step of a blank, which is the same stack with a layer of HfO₂, less this stack's.", "check_against_measurements": "This method missed its check: for six elements, differences between mean shifts were 0.32 V off, where 0.25 was allowed and predicting no change gives 0.44. That supports a large change's direction, and not its size. The other quantities are unchecked. No measured shift was compared for Ca. No measured shift was compared for Po.", "limits": "There is no silicon channel, gate metal or fixed charge, and the layer was put at the interface by hand. The potentials have no explicit long-range electrostatics. PET-MAD's energies favour large dipoles more than r²SCAN's do, so it probably exaggerates differences between layers. The slab's free faces can set its gap. The melt's height is fixed by an assumed volume for each oxide, which the added thickness mostly repeats.", "note": "This is one small glass. Its step scatters from glass to glass by 0.6 to 1.2 V, depending on the layer, so only the mean of many is a prediction. A state's shares are as the DFT code divides it among the atoms, and another division would give other shares.", "zero_of_the_shifts": "The blank only adds HfO₂ to HfO₂, which should shift nothing, yet its vacuum step lies 0.26 ± 0.05 V from that of the stack with no layer, for an unknown cause. So the zero of these shifts is unsure by about that much, and those from the blank were mostly more negative than the measured ones.", "threshold_shift_of_all_cells_V": {"mean": -0.968, "standard_error": 0.074, "cells": 127, "mean_from_the_stack_with_no_layer": -0.707}, "r2SCAN": {"vacuum_step_hafnia_less_silica_eV": -1.465, "slab_gap_eV": 3.134, "highest_filled_state_shares": {"Si": 0.03, "O": 0.94, "Hf": 0.0, "Po": 0.0, "Ca": 0.03}, "lowest_empty_state_shares": {"Si": 0.01, "O": 0.44, "Hf": 0.03, "Po": 0.5, "Ca": 0.01}, "threshold_shift_V": -0.229, "largest_force_left_eV_per_angstrom": 0.108, "dopants": {"Ca": {"effective_coordination_number": 4.52, "oxygen_bond_angstrom": 2.284, "share_of_its_oxygens_on_Si": 0.39, "share_of_its_oxygens_on_Hf": 0.67}, "Po": {"effective_coordination_number": 3.83, "oxygen_bond_angstrom": 2.094, "share_of_its_oxygens_on_Si": 0.21, "share_of_its_oxygens_on_Hf": 0.57}}, "Si_O_Si_bridges": 40, "oxygens_on_one_Si": 16, "O_O_bonds": 0}, "structure_from_the_learned_potentials": {"cell_angstrom": [10.5, 10.5, 29.0], "elements": "Si O O O O O Si O O O O O Si Si O Si O O O Si O O O Si O Si Si Si O O Si Si O Si Si Si O O O Si Si O Si O O Si O O O O O Si O Si O O O O Si O Si O Si O O O O O O O O O O O O O O O Hf Hf O O O O O Hf Hf Hf Hf O O O O O O O Hf O Hf Hf O Hf O Hf Hf O O O O O Hf O O O O O O Hf O O O Hf O O Hf Hf O Hf O O Hf O Hf Hf O Hf O O O O O O Hf Hf Po Ca Po Ca O O Po O Ca O O O O O Po O O O O Ca", "tags": "11011111001111111000010010000111011000100000100000101010101000101110011111122212122121211121221121222221222111211212211212111112221221221112221111111111111111111111", "positions_angstrom": [[9.955, 2.894, 11.348], [10.459, 6.681, 13.168], [5.498, 1.942, 7.697], [7.517, 9.915, 14.643], [9.797, 4.452, 10.896], [3.358, 8.269, 9.586], [1.906, 8.045, 10.261], [2.526, 2.815, 14.434], [8.62, 5.064, 6.597], [3.021, 6.167, 7.904], [0.642, 2.79, 12.454], [7.267, 4.709, 11.506], [4.777, 7.944, 10.298], [7.138, 3.255, 12.294], [3.206, 3.334, 11.815], [2.403, 1.926, 18.71], [1.028, 7.081, 17.944], [2.45, 4.68, 5.694], [6.457, 4.384, 7.926], [3.416, 8.642, 6.158], [3.221, 0.674, 7.337], [8.268, 5.713, 9.127], [1.993, 8.897, 6.954], [6.089, 3.212, 6.875], [2.272, 5.296, 16.456], [8.752, 9.887, 7.219], [2.376, 6.126, 6.389], [6.188, 8.374, 7.709], [5.011, 3.895, 5.871], [3.982, 1.89, 9.828], [1.529, 6.506, 12.736], [4.213, 2.07, 11.444], [9.232, 0.253, 5.92], [8.512, 5.435, 10.671], [9.05, 7.416, 12.756], [0.744, 7.982, 7.481], [3.233, 3.182, 7.69], [9.786, 8.64, 7.392], [0.84, 7.795, 9.093], [7.53, 5.58, 7.713], [8.826, 3.444, 6.498], [0.48, 1.343, 7.537], [0.002, 1.269, 5.978], [3.533, 9.895, 5.128], [1.885, 6.583, 11.128], [3.462, 3.5, 6.09], [7.404, 2.807, 6.027], [4.726, 8.61, 7.092], [8.807, 0.345, 8.539], [3.287, 2.171, 5.184], [6.233, 6.654, 17.865], [3.953, 1.818, 8.239], [1.696, 9.172, 11.358], [2.821, 0.724, 5.731], [1.898, 5.012, 13.218], [9.991, 2.781, 5.571], [5.751, 2.555, 11.776], [9.069, 2.975, 8.04], [6.916, 3.484, 15.519], [6.768, 6.92, 7.291], [9.789, 1.638, 8.598], [0.836, 6.633, 6.551], [2.053, 3.418, 13.017], [7.237, 9.408, 7.045], [4.675, 8.538, 11.831], [10.331, 1.951, 10.086], [7.489, 4.878, 16.18], [3.229, 7.18, 5.477], [1.272, 0.677, 5.217], [8.751, 6.917, 11.241], [7.187, 3.511, 13.875], [5.979, 8.53, 9.327], [0.878, 5.516, 19.89], [6.246, 5.384, 20.014], [9.183, 1.9, 20.176], [10.04, 5.372, 23.823], [1.983, 5.377, 23.862], [7.551, 3.629, 22.054], [3.464, 3.727, 16.11], [0.835, 0.122, 23.443], [7.77, 6.957, 13.59], [10.077, 3.621, 21.866], [1.984, 8.871, 23.862], [6.138, 8.831, 19.729], [4.784, 5.383, 23.804], [10.136, 0.0, 19.748], [3.415, 8.876, 22.328], [10.227, 3.769, 19.802], [2.435, 5.45, 18.577], [0.878, 8.826, 19.761], [4.786, 1.883, 23.806], [3.972, 4.144, 18.062], [10.077, 7.123, 21.866], [4.826, 7.128, 21.845], [2.77, 2.113, 17.114], [6.511, 3.571, 18.251], [8.668, 5.379, 22.35], [3.669, 8.938, 20.25], [8.667, 1.879, 22.35], [0.835, 7.124, 23.444], [7.553, 7.131, 22.054], [6.076, 0.131, 23.438], [4.784, 8.881, 23.802], [2.505, 8.919, 18.563], [0.836, 3.623, 23.445], [2.297, 0.123, 22.044], [4.824, 3.626, 21.849], [5.294, 3.337, 15.567], [8.868, 6.926, 18.148], [3.678, 5.34, 20.244], [6.077, 3.63, 23.437], [9.071, 3.665, 18.222], [9.876, 8.658, 15.629], [7.224, 5.381, 23.867], [6.409, 0.401, 17.911], [2.299, 3.626, 22.047], [10.04, 8.88, 23.822], [3.053, 9.512, 12.866], [1.53, 3.293, 18.985], [1.986, 1.873, 23.862], [7.602, 2.192, 16.216], [6.077, 7.131, 23.434], [3.798, 10.372, 18.071], [9.057, 0.271, 18.138], [5.123, 7.104, 19.694], [7.65, 5.265, 18.458], [5.236, 6.26, 14.799], [3.416, 1.876, 22.33], [7.227, 1.882, 23.872], [7.549, 0.133, 22.056], [5.135, 3.65, 19.707], [7.224, 8.882, 23.868], [3.415, 5.378, 22.33], [5.129, 0.072, 19.586], [2.296, 7.126, 22.043], [8.667, 8.882, 22.348], [8.922, 8.866, 20.2], [1.412, 0.651, 18.887], [3.589, 1.936, 19.888], [4.824, 0.129, 21.849], [10.044, 1.873, 23.818], [10.075, 0.12, 21.863], [10.138, 7.155, 19.661], [7.728, 1.903, 18.35], [1.086, 7.316, 15.861], [5.732, 6.536, 12.638], [6.798, 6.965, 15.732], [2.513, 0.438, 15.679], [6.234, 1.818, 19.961], [3.552, 7.165, 18.403], [9.698, 10.194, 14.304], [1.325, 10.226, 13.935], [3.368, 5.078, 9.646], [9.328, 9.022, 12.702], [4.167, 9.979, 14.526], [8.49, 2.413, 11.903], [3.705, 0.782, 12.172], [2.111, 8.908, 16.488], [5.905, 0.103, 15.649], [5.857, 8.791, 16.49], [2.379, 7.564, 13.615], [8.89, 5.361, 20.222], [4.976, 6.348, 10.503], [7.678, 8.913, 18.134]]}, "structure_after_r2SCAN": {"cell_angstrom": [10.5, 10.5, 29.0], "elements": "Si O O O O O Si O O O O O Si Si O Si O O O Si O O O Si O Si Si Si O O Si Si O Si Si Si O O O Si Si O Si O O Si O O O O O Si O Si O O O O Si O Si O Si O O O O O O O O O O O O O O O Hf Hf O O O O O Hf Hf Hf Hf O O O O O O O Hf O Hf Hf O Hf O Hf Hf O O O O O Hf O O O O O O Hf O O O Hf O O Hf Hf O Hf O O Hf O Hf Hf O Hf O O O O O O Hf Hf Po Ca Po Ca O O Po O Ca O O O O O Po O O O O Ca", "tags": "11011111001111111000010010000111011000100000100000101010101000101110011111122212122121211121221121222221222111211212211212111112221221221112221111111111111111111111", "positions_angstrom": [[10.097, 2.888, 11.323], [10.562, 6.701, 13.175], [5.498, 1.942, 7.697], [7.631, 10.151, 14.51], [9.932, 4.431, 10.828], [3.432, 8.218, 9.582], [1.971, 8.036, 10.246], [2.695, 2.846, 14.399], [8.62, 5.064, 6.597], [3.021, 6.167, 7.904], [0.817, 2.789, 12.392], [7.408, 4.688, 11.439], [4.848, 7.904, 10.299], [7.282, 3.25, 12.248], [3.392, 3.366, 11.821], [2.592, 2.073, 18.608], [1.218, 7.206, 17.887], [2.45, 4.68, 5.694], [6.457, 4.384, 7.926], [3.416, 8.642, 6.158], [3.221, 0.674, 7.337], [8.323, 5.71, 9.095], [1.993, 8.897, 6.954], [6.089, 3.212, 6.875], [2.426, 5.438, 16.373], [8.752, 9.887, 7.219], [2.376, 6.126, 6.389], [6.188, 8.374, 7.709], [5.011, 3.895, 5.871], [4.031, 1.917, 9.823], [1.625, 6.516, 12.724], [4.353, 2.072, 11.425], [9.232, 0.253, 5.92], [8.651, 5.421, 10.616], [9.163, 7.427, 12.698], [0.744, 7.982, 7.481], [3.233, 3.182, 7.69], [9.786, 8.64, 7.392], [0.88, 7.815, 9.094], [7.53, 5.58, 7.713], [8.826, 3.444, 6.498], [0.48, 1.343, 7.537], [0.002, 1.269, 5.978], [3.533, 9.895, 5.128], [1.951, 6.58, 11.116], [3.462, 3.5, 6.09], [7.404, 2.807, 6.027], [4.726, 8.61, 7.092], [8.807, 0.345, 8.539], [3.287, 2.171, 5.184], [6.403, 6.758, 17.748], [3.953, 1.818, 8.239], [1.802, 9.17, 11.345], [2.821, 0.724, 5.731], [2.007, 5.023, 13.199], [9.991, 2.781, 5.571], [5.912, 2.522, 11.724], [9.069, 2.975, 8.04], [7.094, 3.579, 15.462], [6.768, 6.92, 7.291], [9.789, 1.638, 8.598], [0.836, 6.633, 6.551], [2.208, 3.438, 12.987], [7.237, 9.408, 7.045], [4.761, 8.474, 11.837], [10.402, 1.924, 10.064], [7.669, 4.991, 16.071], [3.229, 7.18, 5.477], [1.272, 0.677, 5.217], [8.931, 6.891, 11.187], [7.288, 3.592, 13.807], [6.024, 8.523, 9.327], [1.072, 5.65, 19.822], [6.45, 5.524, 19.911], [9.376, 2.043, 20.066], [10.238, 5.52, 23.717], [2.181, 5.526, 23.756], [7.749, 3.778, 21.948], [3.646, 3.884, 16.027], [1.033, 0.27, 23.337], [7.855, 7.003, 13.506], [10.276, 3.769, 21.76], [2.182, 9.019, 23.756], [6.333, 8.962, 19.592], [4.983, 5.532, 23.698], [10.335, 0.142, 19.649], [3.614, 9.024, 22.222], [10.419, 3.912, 19.708], [2.617, 5.598, 18.5], [1.072, 8.972, 19.66], [4.984, 2.031, 23.7], [4.163, 4.291, 17.957], [10.275, 7.272, 21.76], [5.024, 7.276, 21.74], [2.956, 2.264, 17.022], [6.706, 3.702, 18.15], [8.866, 5.527, 22.244], [3.867, 9.09, 20.136], [8.866, 2.027, 22.244], [1.034, 7.272, 23.339], [7.751, 7.279, 21.949], [6.274, 0.28, 23.332], [4.983, 9.029, 23.696], [2.7, 9.059, 18.465], [1.035, 3.771, 23.339], [2.495, 0.272, 21.938], [5.023, 3.775, 21.744], [5.476, 3.407, 15.538], [9.065, 7.05, 18.028], [3.882, 5.487, 20.134], [6.276, 3.778, 23.331], [9.271, 3.805, 18.119], [9.977, 8.729, 15.545], [7.423, 5.529, 23.761], [6.606, 0.529, 17.795], [2.498, 3.775, 21.942], [10.238, 9.028, 23.716], [3.168, 9.516, 12.851], [1.719, 3.432, 18.899], [2.185, 2.021, 23.756], [7.825, 2.304, 16.13], [6.276, 7.279, 23.329], [3.998, 10.5, 17.938], [9.272, 0.411, 18.023], [5.314, 7.239, 19.595], [7.856, 5.39, 18.358], [5.271, 6.29, 14.773], [3.615, 2.024, 22.224], [7.426, 2.031, 23.766], [7.747, 0.281, 21.95], [5.334, 3.79, 19.605], [7.423, 9.031, 23.762], [3.614, 5.527, 22.224], [5.326, 0.208, 19.469], [2.495, 7.274, 21.937], [8.865, 9.03, 22.243], [9.119, 9.012, 20.079], [1.616, 0.786, 18.784], [3.784, 2.074, 19.773], [5.022, 0.278, 21.743], [10.243, 2.021, 23.713], [10.274, 0.268, 21.757], [10.33, 7.297, 19.56], [7.932, 2.033, 18.253], [1.222, 7.419, 15.813], [5.838, 6.431, 12.6], [6.849, 7.034, 15.657], [2.638, 0.576, 15.614], [6.433, 1.951, 19.857], [3.748, 7.306, 18.295], [9.814, 10.227, 14.199], [1.457, 10.251, 13.906], [3.473, 5.044, 9.59], [9.449, 9.03, 12.63], [4.293, 10.043, 14.49], [8.653, 2.416, 11.934], [3.845, 0.775, 12.133], [2.261, 9.0, 16.391], [6.02, 0.205, 15.581], [6.042, 8.899, 16.395], [2.48, 7.567, 13.613], [9.085, 5.5, 20.111], [5.065, 6.309, 10.478], [7.893, 9.05, 18.001]]}, "run_times": ["melt and quench of 2 cells with the learned potential PET-MAD, 64 runs (164 atoms): 1,978 to 8,835 s each on 4 vCPUs (AMD EPYC, Intel Xeon).", "r²SCAN relaxation, 127 runs (164 atoms): 495 to 2,556 s each on 16 vCPUs (AMD EPYC, Intel Xeon).", "HSE06 single point, 4 runs (164 atoms): 1,406 to 2,789 s each on 16 vCPUs (Intel Xeon)."]}